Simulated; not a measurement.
{"formula": "BaMn2Ru4O11", "space_group": "C2/c", "property": "Bader charges", "method": {"name": "r²SCAN+U (U = 1.7 eV on Mn), with Bader's analysis of the density", "program": "our DFT code", "known_error": "In our tests on over 100 crystals, our DFT code's and VASP's mean charges of an element differed by 0.01 e in the median, and by about 0.3 e at most, in perchlorates, where our DFT code's match a calculation with all the electrons."}, "notes": ["Sites are numbered by element in the order of the structure's list, and are given only where an element's atoms differ by 0.05 e or more.", "A Bader charge is not an oxidation state: in a salt it's usually smaller, and in an alloy it also counts how the atoms share the space.", "Our own script averages the atoms' charges, and gives any maximum of the density on a bond between two like atoms of a non-metal or metalloid to those atoms.", "Electrons between the atoms, as in an electride, count as an atom's unless the density has a maximum there.", "The remaining notes are on the crystal's structure and ground state.", "r²SCAN+U can choose the wrong magnetic order, or give one to a crystal that really has none."], "caution": "The crystal's structure or ground state is in some doubt; see the notes after the results.", "values": {"mean_charges_e": {"Ba": 1.62, "Mn": 1.68, "Ru": 1.75, "O": -1.09}, "charges_of_unlike_sites_e": {"Mn1": 1.78, "Mn2": 1.58, "Ru1": 1.68, "Ru2": 1.69, "Ru3": 1.83, "O1": -1.14, "O2": -1.08, "O3": -1.1, "O4": -1.14, "O5": -1.08, "O6": -1.04}, "mean_basin_volumes_Å3": {"Ba": 21.8, "Mn": 9.0, "Ru": 11.0, "O": 11.2}}, "structure": {"cell": {"a": 5.977, "b": 10.226, "c": 13.542, "beta": 89.6}, "sites": [["Ba", "4e", 0, 0.8341, 0.25], ["Mn", "4c", 0.25, 0.25, 0], ["Mn", "4e", 0, 0.1671, 0.25], ["Ru", "4a", 0, 0, 0], ["Ru", "4d", 0.25, 0.25, 0.5], ["Ru", "8f", 0.0027, 0.4981, 0.6488], ["O", "4e", 0, 0.3569, 0.25], ["O", "8f", 0.0006, 0.3288, 0.5813], ["O", "8f", -0.0024, 0.1688, 0.4192], ["O", "8f", 0.2159, 0.4252, 0.7511], ["O", "8f", 0.2444, 0.0835, 0.9189], ["O", "8f", 0.2542, 0.4158, 0.4198]], "relaxed_in": "r²SCAN+U (U = 1.7 eV on Mn)", "starting_structure": "a calculated one from the Materials Project"}, "ground_state": {"method": "r²SCAN+U", "program": "our DFT code", "energy_above_hull_meV_per_atom": 4, "magnetic_order": "ferrimagnetic", "kind_of_order_is_decided_in_this_method": false}, "notes_on_the_results": {"notes": ["The remaining notes are on the crystal's structure and ground state.", "The crystal comes out as a metal with its U, which suits insulators: a U favours moments, and an order of charges or orbitals that would open a gap can be missed.", "The ground state leaves out spin–orbit coupling, which is strong on Ru, and can change or remove the moments, and with them the order and any gap."]}, "run_times": {"this_property": ["Our DFT code, r²SCAN+U single point with Bader charges (36 atoms, 252 k-points, spin-polarised): 3.1 min on 16 vCPUs (AMD EPYC)."]}}